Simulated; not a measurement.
{"formula": "Mn2TiGa", "space_group": "P4/mmm", "property": "orbital make-up of the electronic states", "method": {"name": "r²SCAN, with Löwdin's projections of the states", "program": "our DFT code", "known_error": "In our tests on 61 crystals, our DFT code and VASP agreed within 0.05 eV on a centre and 1 point on a share nine times in ten, but another choice of orbitals often changes a share by 10 to 60% of itself, and typically moves a centre by 0.1 eV, or by 0.3 for an early metal's d and 0.7 for a metal's p."}, "notes": ["Our DFT code projects the states on free atoms' orbitals, made orthogonal by Löwdin's method, and our own script averages over energy, so counts and shares are approximate.", "A shell's centre is the mean energy of the middle 80% of its filled states, over all its element's atoms, and its marks are the means around their 10% and 90% points. Its count includes its share of the bonds, so a formally empty shell has one too.", "Energies are from the Fermi level, and states are counted down to −12 eV, or −17 for Ti 3d, Ga 4s and Ga 4p. A shell may have gaps between its marks, so its centre is a mean and needn't be a level. Weight in a distant band can pull a mark far out, and the centre too.", "Densities of states are of both spins, and are converged to about 5%, except beside narrow peaks and in dips. Those at the Fermi level are averaged over about 0.1 eV, so beside a steep edge they take in its tail.", "The rest of the states lies in shells that aren't named, such as most elements' outer s, or in no orbital, as between the atoms. Most metals' empty p shells aren't projected on, so their neighbours' counts and shares take in part of that weight.", "The remaining notes are on the crystal's structure and ground state.", "r²SCAN can give a metal moments that are too large, or that the real one lacks, and can choose the wrong order."], "structure": {"cell": {"a": 4.046, "c": 3.321}, "sites": [["Mn", "2e", 0, 0.5, 0.5], ["Ti", "1a", 0, 0, 0], ["Ga", "1c", 0.5, 0.5, 0]], "relaxed_in": "r²SCAN", "starting_structure": "a calculated one from the Open Quantum Materials Database"}, "values": {"filled_shells": {"Mn 3d": {"electrons_per_atom": 5.8, "centre_eV": -2.21, "lower_mark_eV": -3.7, "upper_mark_eV": -0.7}, "Ti 3d": {"electrons_per_atom": 3.0, "centre_eV": -1.81, "lower_mark_eV": -4.1, "upper_mark_eV": -0.5}, "Ga 4s": {"electrons_per_atom": 1.2, "centre_eV": -7.38, "lower_mark_eV": -9.0, "upper_mark_eV": -3.6}, "Ga 4p": {"electrons_per_atom": 2.7, "centre_eV": -3.28, "lower_mark_eV": -5.9, "upper_mark_eV": -1.0}}, "states_at_the_fermi_level_per_eV_per_atom": 0.41, "mean_states_per_eV_per_atom_in_ranges_from_the_fermi_level": {"−1.5 to 0 eV": 0.87, "−0.3 to 0 eV": 0.53, "0 to 0.3 eV": 0.38, "0 to 1.5 eV": 0.66}, "shares_at_the_fermi_level_percent": {"Mn 3d": 56, "Ti 3d": 20, "Ga 4p": 9, "Ga 4s": 3, "the rest": 12}, "states_at_the_fermi_level_per_eV_per_atom_of_its_element": {"Mn 3d": 0.47, "Ti 3d": 0.32, "Ga 4s": 0.044, "Ga 4p": 0.15}}, "ground_state": {"method": "r²SCAN", "program": "our DFT code", "energy_above_hull_meV_per_atom": 10, "magnetic_order": "ferrimagnetic"}, "notes_on_the_results": {"notes": ["Within 1.5 eV of the Fermi level the density of states, per eV and atom and averaged over about 0.1 eV, is highest (1.09) at −1.15 eV. Within 1.5 eV of the Fermi level it is lowest (0.37) at +0.15 eV."]}, "run_times": {"this_property": ["Our DFT code, r²SCAN single point with density of states (4 atoms, 891 k-points, 5,120-point k-mesh for the density of states, spin-polarised): 46 s on 4 vCPUs (AMD EPYC)."]}}